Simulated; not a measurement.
{"material": "perovskite BaTiO₃ with 1 Zr for Ti in 8 formula units, stress-free", "wanted": "its permittivity, soft modes and gap, as a capacitor's dielectric", "series": ["perovskite ATiO₃ with 1 Zr for Ti in 8 formula units, stress-free: A changes", "perovskite BaTiO₃ with n times 1 Zr for Ti, with its cations in a quasi-random order, stress-free: the share changes", "perovskite BaTiO₃ with 1 M for Ti in 8 formula units, stress-free: M changes"], "method": "Plane-wave PAW DFT in VASP 6.6.1 (a patched build, r10), at 0 K and without spin, in a neutral periodic cell, Ba₈Ti₇ZrO₂₄. It has a cutoff of 600 eV, mostly the GW potentials, a correction for Pulay stress, and 8 k-points, moved a quarter of a step off Γ. The learned potential PET-MAD searched for distortions from 34 shaken starts, and PBEsol relaxed its lowest 3 minima and went on from the lowest. Each functional relaxed the atoms and the lattice itself, and went on downhill wherever a vibration at Γ was unstable, alone or with a strain, whose stiffness was taken from the learned potential. So only distortions with this cell's period were tried. Force constants are by central differences: along all 117 directions in PBEsol, and along the soft and polar ones (13 in r²SCAN+rVV10 and 15 in the LDA) in the others, with PBEsol's between the rest. Optical permittivities and Born charges are by perturbation theory, which VASP doesn't have for meta-GGAs. So each permittivity that is labelled r²SCAN+rVV10 has that functional's structure and forces, but PBEsol's optical part and Born charges on that structure. For fields of 1 MV/cm, the atoms are relaxed at fixed strain under the field's forces on their zero-field Born charges, with the symmetry that the field leaves. Gaps are on a finer mesh through Γ. A hybrid's is for the r²SCAN+rVV10 structure, as PBEsol's gap there plus the hybrid's change from it on a coarse mesh. The dielectric-dependent hybrid is PBE0 with its share of exact exchange set to 1 over PBEsol's mean optical permittivity there.", "definitions": "Permittivities are relative and at fixed strain, for one domain with classical ions at 0 K, and have no part from moving walls, hopping defects or carriers. a, b and c are the conventional axes of the ideal perovskite structure, as this cell deforms them. Where it shears them, values along a, b and c are along the three perpendicular directions that lie nearest to them. A mean is a third of the trace. A numerical range is for every force constant being 0.1 eV/Å² stiffer or softer, and a permittivity is given as over a value where a direction that carries a dipole is too flat to resolve. The permittivity between two fields is the change in electric displacement over the change in field, each applied to the relaxed cell. An axis's soft mode is the lowest transverse vibration that gives at least a tenth of the ions' permittivity along it, or else the one that gives most. Where several give about a tenth, a slight change in the forces can change which that is. A negative frequency is an imaginary one. A polar distortion is one that allows a polarisation which the ions on their ideal sites wouldn't, and may be only a dopant's off-centring. Shifts are from the nearest ideal sites, less the anions' mean shift. Their polarisation has no part from the electrons, and includes that of the atoms that move around a dopant or vacancy, which isn't ferroelectricity. Space groups hold within 0.012 Å, and coordinations are Hoppe's effective ones. A cell's framework is the bonds of the cations on Ti's sites, up to 1.3 times each one's mean length. The cell counts as its phase while it keeps most of the ideal framework's bonds, gains few others, and keeps roughly its shape, so it may be tilted, distorted, or rebuilt around a dopant.", "known_errors": ["Against measurements, where the first method is judged by marks that were set beforehand. In these checks alone, a cell with any polar distortion counts as having a 1/ε of 0, since none of the measured crystals is ferroelectric.", "1/ε of titanates and KTaO₃ at room temperature, in r²SCAN+rVV10, PBEsol and the LDA: 5 values are off by a mean 46%, 61% and 32%, or with signs −43%, −61% and −12% (mark 20%). That misses. Scored again afterwards, with each polar cell's own permittivity: 5 values are off by a mean 36%, 42% and 32%, or with signs −33%, −41% and −12%.", "1/ε of rutile, titanates and BaZrO₃ under 50 K, in r²SCAN+rVV10, PBEsol and the LDA: 6 values are off by a mean 32%, 49% and 31%, or with signs −27%, −49% and −2.7% (mark 20%). That misses.", "1/ε between undoped oxides or their axes, in r²SCAN+rVV10, PBEsol and the LDA: 20 changes are off by 23%, 24% and 26% of their mean size (mark 50%); the sign is right in 20, 20 and 20 of 20 (mark 80%). That passes. Scored again afterwards, with each polar cell's own permittivity: 20 changes are off by 24%, 26% and 26% of their mean size; the sign is right in 20, 19 and 20 of 20.", "1/ε with doping or alloying, in rutile, perovskites and MgO, where Al in rutile has only a sign, in r²SCAN+rVV10, PBEsol and the LDA: 7 changes are off by 132%, 122% and 136% of their mean size (mark 50%); the sign is right in 8, 5 and 7 of 10 (mark 80%). That misses. Scored again afterwards, with each polar cell's own permittivity: 7 changes are off by 62%, 72% and 63% of their mean size; the sign is right in 8, 6 and 7 of 10.", "Whether a crystal, alloy or strained film is ferroelectric when cold, in r²SCAN+rVV10, PBEsol and the LDA: it's right in 17, 15 and 17 of 19 (mark 80%). That passes.", "SrTiO₃'s permittivity between ±1 MV/cm at room temperature, from a fit that is probably extrapolated, and which of two directions in rutile a field lowers more, in r²SCAN+rVV10, PBEsol and the LDA: 1 value is off by 39%, 54% and 17%, or with signs 39%, 54% and 17% (mark 30%); the sign is right in 1, 1 and 1 of 1 (mark 100%). That misses.", "Undoped oxides' soft modes at room temperature, in r²SCAN+rVV10, PBEsol and the LDA: 11 values are off by a mean 17%, 27% and 15%, or with signs −14%, −27% and −9% (mark 15%). That misses.", "Undoped oxides' lattice constants at room temperature, in r²SCAN+rVV10, PBEsol and the LDA: 12 values are off by a mean 0.2%, 0.3% and 1.2%, or with signs −0.2%, −0.3% and −1.2% (mark 0.5%). That passes.", "Undoped oxides' optical permittivity, which for the first method is PBEsol's on its structure, in r²SCAN+rVV10, PBEsol and the LDA: 7 values are off by a mean 15%, 16% and 15%, or with signs 15%, 16% and 15% (mark 10%). That misses.", "Undoped oxides' gaps, mostly optical ones, in HSE06, the dielectric-dependent hybrid, r²SCAN+rVV10, PBEsol and the LDA: 18 values are off by a mean 8%, 6%, 29%, 42% and 40%, or with signs −2.6%, 3.0%, −29%, −42% and −40% (mark 10%); 11 changes are off by 38%, 20%, 38%, 48% and 43% of their mean size (mark 50%); the sign is right in 10, 11, 10, 9 and 10 of 11 (mark 80%). That passes.", "A ferroelectric cell's permittivity is that of one frozen domain. So a dopant or strain that makes it more polar can lower it here, and yet raise it at room temperature, by bringing the Curie point nearer. No such permittivity has a check against measurements.", "A finer k-mesh moved a soft mode's force constant by up to 0.1 eV/Å² in rutile, anatase and SrTiO₃, which is about 3% of a permittivity of 100, and 30% of one of 1,000. Equivalent axes can differ by as much. Four cases were repeated whole on finer meshes, which moved their gaps by under 1%.", "In the first 63 repeats in Quantum ESPRESSO, with other potentials, PBEsol's 1/ε differed by a median 3%. Soft crystals differed more: KTaO₃'s permittivity was about 330 here and 2,500 there, and BaO's 109 and 75.", "A doped cell is one arrangement, and not an average over them. So the arrangement, and the cell's shape, can decide the sign of a change, and of a trend with the share.", "The learned potential slightly favours polar forms. Of the first 135 cells that were searched again from another seed, two ended lower, by 1 and 4 meV per formula unit. "], "doubts": ["Some of these results are doubtful; see the notes after them."], "static_permittivity_along_a_b_c": {"r²SCAN+rVV10": [40.7, 40.7, 40.7], "PBEsol": [44.9, 44.9, 44.9], "LDA": [55.8, 55.8, 55.8]}, "mean_static_permittivity": {"r²SCAN+rVV10": 40.7, "PBEsol": 44.9, "LDA": 55.8}, "principal_static_permittivities": {"r²SCAN+rVV10": [29.3, 46.4, 46.4], "PBEsol": [32.5, 51.1, 51.1], "LDA": [39.4, 64.0, 64.0]}, "optical_permittivity_along_a_b_c": {"PBEsol on the r²SCAN+rVV10 structure": [5.71, 5.71, 5.71], "PBEsol": [5.75, 5.75, 5.75], "LDA": [5.93, 5.93, 5.93]}, "along c (the most polarisable axis in PBEsol)": {"static_permittivity's_numerical_range": {"r²SCAN+rVV10": [40.1, 41.4], "PBEsol": [44.1, 45.7], "LDA": [54.5, 57.0]}, "permittivity_between_fields_of_±1_MV_per_cm": {"r²SCAN+rVV10": 41.8, "PBEsol": 46.8, "LDA": 238}, "polarisation_gained_in_each_field_uC_per_cm2": {"r²SCAN+rVV10": [3.97, 3.27], "PBEsol": [4.52, 3.59], "LDA": [37.79, 4.16]}, "energy_stored_in_each_field_J_per_cm3": {"r²SCAN+rVV10": [2.07, 1.6], "PBEsol": [2.38, 1.75], "LDA": [2.94, 1.99]}}, "soft_mode_along_a_b_c_per_cm": {"r²SCAN+rVV10": [171, 171, 171], "PBEsol": [152, 152, 152], "LDA": [154, 154, 154]}, "its_share_of_the_ions'_permittivity": {"r²SCAN+rVV10": [0.18, 0.18, 0.18], "PBEsol": [0.13, 0.13, 0.13], "LDA": [0.14, 0.14, 0.14]}, "the_cell's_lowest_and_highest_optical_vibration_per_cm": {"PBEsol": [92, 787]}, "gap_eV": {"r²SCAN+rVV10": 2.88, "PBEsol": 2.46, "LDA": 2.31, "HSE06": 4.0, "dielectric-dependent hybrid": 4.07}, "dielectric-dependent_hybrid's_share_of_exact_exchange": 0.175, "space_group": {"r²SCAN+rVV10": "R3m, with a polar distortion", "PBEsol": "R3m, with a polar distortion", "LDA": "R3m, with a polar distortion"}, "a_b_c_A": {"r²SCAN+rVV10": [4.033, 4.033, 4.033], "PBEsol": [4.018, 4.018, 4.018], "LDA": [3.978, 3.978, 3.978]}, "angles_deg": {"r²SCAN+rVV10": [90.1, 89.9, 90.1], "PBEsol": [90.1, 89.9, 90.1], "LDA": [90.1, 89.9, 90.1]}, "volume_per_formula_unit_A3": {"r²SCAN+rVV10": 65.59, "PBEsol": 64.88, "LDA": 62.95}, "mean_polar_shift_of_Ti_along_a_b_c_A": {"r²SCAN+rVV10": [-0.108, 0.108, -0.108], "PBEsol": [-0.106, 0.106, -0.106], "LDA": [-0.088, 0.088, -0.088]}, "polarisation_of_the_ions'_shifts_by_formal_charges_uC_per_cm2": {"r²SCAN+rVV10": 21.4, "PBEsol": 21.5, "LDA": 18.3}, "mean_angle_at_the_anions_that_join_octahedra_deg": {"r²SCAN+rVV10": 172.6, "PBEsol": 172.6, "LDA": 173.8}, "what_explains_them_in_r²SCAN+rVV10": {"by_element": {"Ba": {"mean_bond_A": 2.848, "shortest_bond_A": 2.764, "coordination": 11.9, "largest_shift_A": 0.12, "mean_PBEsol_born_charge_along_a_b_c_e": [2.79, 2.79, 2.79]}, "Ti": {"mean_bond_A": 1.944, "shortest_bond_A": 1.858, "coordination": 5.0, "largest_shift_A": 0.2, "mean_PBEsol_born_charge_along_a_b_c_e": [6.0, 6.0, 6.0]}, "Zr": {"mean_bond_A": 2.09, "shortest_bond_A": 2.075, "coordination": 6.0, "largest_shift_A": 0.06, "mean_PBEsol_born_charge_along_a_b_c_e": [6.69, 6.69, 6.69]}, "O": {"largest_shift_A": 0.09, "mean_PBEsol_born_charge_along_a_b_c_e": [-2.96, -2.96, -2.96]}}, "framework's_bonds": {"ideal": 48, "lost": 0, "new": 0}, "valence_edge": {"over_the_mean_potential_at_the_oxygen_cores_eV": 122.0, "elements'_shares": {"O": 0.99}}, "conduction_edge": {"over_the_mean_potential_at_the_oxygen_cores_eV": 124.88, "elements'_shares": {"Ti": 0.86, "O": 0.1}}}, "changes": {"from": "perovskite BaTiO₃, stress-free", "1000 over the mean static permittivity": {"r²SCAN+rVV10": 4.1, "PBEsol": 4.4, "LDA": 6.7, "methods_agree_on_the_sign": "yes"}, "the permittivity between fields of ±1 MV/cm along the most polarisable axis": {"r²SCAN+rVV10": -11.6, "PBEsol": -19.6, "LDA": -21.0, "methods_agree_on_the_sign": "yes"}, "the gap, in eV": {"r²SCAN+rVV10": 0.13, "PBEsol": 0.14, "LDA": 0.18, "HSE06": 0.13, "dielectric-dependent hybrid": 0.19, "methods_agree_on_the_sign": "yes"}}, "r²SCAN+rVV10_structure": {"cell_A": [[8.066, -0.01, 0.01], [-0.01, 8.066, -0.01], [0.01, -0.01, 8.066]], "fractional_positions": {"Ba": "0.9942 0.0009 0.9991; 0.9948 0.0009 0.4948; 0.9948 0.5052 0.9991; 0.9950 0.5050 0.4950; 0.4995 0.0005 0.9995; 0.4991 0.0009 0.4942; 0.4991 0.5058 0.9991; 0.4991 0.5052 0.4948", "Ti": "0.2376 0.2624 0.2493; 0.2397 0.7610 0.2390; 0.2376 0.7507 0.7376; 0.7390 0.2603 0.2390; 0.7493 0.2624 0.7376; 0.7408 0.7592 0.2408; 0.7390 0.7610 0.7397", "Zr": "0.2496 0.2504 0.7496", "O": "0.2534 0.2466 0.0106; 0.0065 0.2479 0.2522; 0.2523 0.9907 0.2522; 0.2534 0.2466 0.4924; 0.9924 0.2466 0.7534; 0.2534 0.9894 0.7534; 0.2523 0.7478 0.0093; 0.0062 0.7471 0.2529; 0.2521 0.4935 0.2522; 0.2521 0.7478 0.5065; 0.0065 0.7478 0.7521; 0.2534 0.5076 0.7534; 0.7522 0.2477 0.0093; 0.5093 0.2477 0.2522; 0.7529 0.9918 0.2529; 0.7522 0.2479 0.5065; 0.5106 0.2466 0.7534; 0.7522 0.9907 0.7523; 0.7529 0.7471 0.0082; 0.5082 0.7471 0.2529; 0.7529 0.4938 0.2529; 0.7529 0.7471 0.5062; 0.5093 0.7478 0.7523; 0.7522 0.4935 0.7521"}}, "notes_on_the_results": {"doubts": ["In the LDA a field of 1 MV/cm seems to switch the cell to another polarisation or form, which may even lie slightly lower, so the permittivity between the fields includes that jump, and may not be reversible.", "In r²SCAN+rVV10, PBEsol and the LDA the cell is polar, so its permittivity may be a frozen ferroelectric's, and far from that at room temperature."]}, "run_times": ["a search with the learned potential PET-MAD, 3 runs (20 to 40 atoms): 70 to 213 s each on 16 vCPUs (AMD EPYC, Intel Xeon).", "PBEsol relaxation in VASP, 5 runs (40 atoms): 160 to 1,314 s each on 32 vCPUs (AMD EPYC, Intel Xeon).", "PBEsol forces on displaced atoms in VASP, 3 runs (40 atoms): 1,485 to 3,850 s each on 32 vCPUs (AMD EPYC, Intel Xeon).", "r²SCAN+rVV10 relaxation in VASP, 2 runs (40 atoms): 1,413 to 1,527 s each on 32 vCPUs (AMD EPYC).", "PBEsol permittivity and Born charges by perturbation theory in VASP, 2 runs (40 atoms): 2,491 to 2,705 s each on 32 vCPUs (AMD EPYC, Intel Xeon).", "r²SCAN+rVV10 forces on displaced atoms in VASP, 3 runs (40 atoms): 1,168 to 1,230 s each on 32 vCPUs (AMD EPYC, Intel Xeon).", "r²SCAN+rVV10 relaxation under constant forces in VASP, 2 runs (40 atoms): 1,775 to 1,954 s each on 32 vCPUs (AMD EPYC).", "r²SCAN+rVV10 levels on a fine mesh in VASP (40 atoms): 846 s on 32 vCPUs (AMD EPYC).", "PBEsol relaxation under constant forces in VASP, 2 runs (40 atoms): 422 to 526 s each on 32 vCPUs (AMD EPYC).", "PBEsol levels on a fine mesh in VASP, 2 runs (40 atoms): 554 to 770 s each on 32 vCPUs (AMD EPYC).", "LDA relaxation in VASP (40 atoms): 436 s on 32 vCPUs (AMD EPYC).", "LDA forces on displaced atoms in VASP, 3 runs (40 atoms): 186 to 795 s each on 32 vCPUs (AMD EPYC, Intel Xeon).", "LDA permittivity and Born charges by perturbation theory in VASP (40 atoms): 2,490 s on 32 vCPUs (Intel Xeon).", "LDA relaxation under constant forces in VASP, 3 runs (40 atoms): 533 to 1,297 s each on 32 vCPUs (AMD EPYC, Intel Xeon).", "LDA levels on a fine mesh in VASP (40 atoms): 472 s on 32 vCPUs (AMD EPYC).", "HSE06 single point in VASP, 3 runs (20 to 40 atoms): 317 to 1,456 s each on 32 vCPUs (AMD EPYC).", "dielectric-dependent hybrid single point in VASP (40 atoms): 761 s on 32 vCPUs (AMD EPYC).", "PBEsol relaxation in VASP, 8 runs (20 atoms): 161 to 1,376 s each on 16 vCPUs (AMD EPYC, Intel Xeon).", "PBEsol forces on displaced atoms in VASP, 3 runs (20 atoms): 767 to 1,087 s each on 16 vCPUs (AMD EPYC).", "r²SCAN+rVV10 relaxation in VASP, 3 runs (20 atoms): 628 to 1,271 s each on 16 vCPUs (AMD EPYC, Intel Xeon).", "PBEsol permittivity and Born charges by perturbation theory in VASP, 2 runs (20 atoms): 784 to 1,120 s each on 16 vCPUs (AMD EPYC, Intel Xeon).", "r²SCAN+rVV10 forces on displaced atoms in VASP, 4 runs (20 atoms): 716 to 1,099 s each on 16 vCPUs (AMD EPYC).", "LDA relaxation in VASP, 2 runs (20 atoms): 174 to 296 s each on 16 vCPUs (AMD EPYC, Intel Xeon).", "LDA forces on displaced atoms in VASP, 2 runs (20 atoms): 508 to 547 s each on 16 vCPUs (AMD EPYC).", "PBEsol levels on a fine mesh in VASP, 2 runs (20 atoms): 147 to 291 s each on 16 vCPUs (AMD EPYC, Intel Xeon)."]}